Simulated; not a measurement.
{"formula": "C11H9N5O", "space_group": "P2_1", "property": "spin–orbit splittings at the band edges", "method": {"name": "r²SCAN with spin–orbit coupling", "program": "dft", "known_error": "In our tests on 11 semiconductors with no atom heavier than tellurium, r²SCAN's split-off energies were typically 5% under the measured ones (in Carrier and Wei, arXiv:cond-mat/0403409), while its gaps are usually too narrow, and its spin splittings have had only one test against measurement (Sakano et al., arXiv:1205.3005)."}, "notes": ["The bands, and so the gap, were made self-consistent with spin–orbit coupling, with no atom moved.", "Coordinates of k are in the reciprocal axes of the conventional cell.", "The remaining notes are on the crystal's structure and ground state.", "In a crystal of molecules, the gap in r²SCAN+rVV10 was typically 35 to 45% narrower than by G₀W₀ in our tests."], "structure": {"cell": {"a": 4.536, "b": 18.924, "c": 5.8, "beta": 101.52}, "sites": [["C", "2a", 0.0479, 0, 0.343], ["C", "2a", 0.0551, 0.9612, 0.5483], ["C", "2a", 0.1395, 0.2018, 0.7764], ["C", "2a", 0.1161, 0.7317, 0.3657], ["C", "2a", 0.1389, 0.4044, 0.4552], ["C", "2a", 0.1188, 0.6575, 0.6606], ["C", "2a", 0.1892, 0.2431, 0.9833], ["C", "2a", 0.1556, 0.4798, 0.8587], ["C", "2a", 0.2467, 0.0637, 0.3445], ["C", "2a", 0.275, 0.1415, 0.6935], ["C", "2a", 0.3416, 0.4223, 0.8457], ["H", "2a", 0.133, 0.3723, 0.2988], ["H", "2a", 0.2113, 0.9755, 0.7086], ["H", "2a", 0.174, 0.509, 1.022], ["H", "2a", 0.2079, 0.6372, 0.8363], ["H", "2a", 0.2616, 0.0795, 0.1661], ["H", "2a", 0.3661, 0.2391, 0.1387], ["H", "2a", 0.3839, 0.82, 0.299], ["H", "2a", 0.4719, 0.053, 0.445], ["H", "2a", 0.5026, 0.4044, 0.9993], ["O", "2a", 0.4883, 0.1061, 0.7985], ["N", "2a", 0.0183, 0.7933, 0.0323], ["N", "2a", 0.1305, 0.1236, 0.4606], ["N", "2a", 0.203, 0.7856, 0.2452], ["N", "2a", 0.2527, 0.7104, 0.5833], ["N", "2a", 0.3359, 0.3854, 0.649]], "relaxed_in": "r²SCAN+rVV10", "starting_structure": "a measured one from the Crystallography Open Database"}, "values": {"r²SCAN_gap_without_the_coupling_eV": 3.14, "r²SCAN_gap_with_the_coupling_eV": 3.14, "valence_top_at": "zone-boundary point k = (0.5, 0, 0)", "conduction_bottom_at": "zone-boundary point k = (0, 0, 0.5)", "valence_spin_splitting_meV": 0, "valence_spin_splitting_coefficient_α_eV_Å": "under 0.05", "conduction_spin_splitting_meV": 0, "conduction_spin_splitting_coefficient_α_eV_Å": "under 0.05"}, "ground_state": {"method": "r²SCAN+rVV10", "program": "dft", "energy_above_hull_meV_per_atom": 221, "magnetic_order": "none"}, "notes_on_the_results": {"notes": ["Without the coupling, neither edge is a threefold level that lies clear of the other bands, so no split-off energy is given.", "Spins at the valence edge: the band's two branches lie within 1 meV of each other. Near the zone-boundary point k = (0.5, 0, 0) they have no splitting that is linear in k, or one with a coefficient under 0.05 eV Å.", "Spins at the conduction edge: the band's two branches lie within 1 meV of each other. Near the zone-boundary point k = (0, 0, 0.5) they have no splitting that is linear in k, or one with a coefficient under 0.05 eV Å."]}, "run_times": {"this_property": ["r²SCAN single point, 2 runs (52 atoms): 10 s (20 k-points) and 21 s (96 k-points) on 16 vCPUs (AMD EPYC).", "r²SCAN single point with band energies, 3 runs (52 atoms, 20 k-points): from 10 s (bands at 10 k-points) to 23 s (bands at 61 k-points) on 16 vCPUs (AMD EPYC), summing to 50 s.", "r²SCAN+SOC single point with band energies (52 atoms, 20 k-points, with a search for the band edges over many further k-points): 84 s on 16 vCPUs (AMD EPYC).", "Together these used 44 vCPU-minutes."]}}